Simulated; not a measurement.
{"formula": "CsDyS2", "space_group": "P6_3/mmc", "property": "band gap", "method": {"name": "HSE06, without phonons or spin–orbit coupling", "program": "our DFT code", "known_error": "In our tests on six semiconductors with 4f electrons in the core, HSE06's gap was narrower than the measured one, mostly an edge of absorption, by 0.35 eV on average and by up to 0.6."}, "notes": ["Real 4f levels can lie within the gap, and absorb light below it.", "The remaining notes are on the crystal's structure and ground state.", "Dy is calculated as trivalent, with its 4f electrons held in the core, so their moment and levels are left out. Its PAW file is pslibrary's, regenerated with an added f projector that was set by agreement with VASP."], "structure": {"cell": {"a": 4.051, "c": 16.008}, "sites": [["Cs", "2c", "1/3", "2/3", 0.25], ["Dy", "2a", 0, 0, 0], ["S", "4f", "1/3", "2/3", 0.5916]], "relaxed_in": "r²SCAN+rVV10", "starting_structure": "a calculated one from the Materials Project"}, "values": {"band_gap_eV": 3.07, "gap_type": "indirect", "valence_top_at": "Γ", "conduction_bottom_at": "M", "least_direct_gap_eV": 3.74, "least_direct_gap_at": "M"}, "ground_state": {"method": "r²SCAN+rVV10", "program": "our DFT code", "energy_above_hull_meV_per_atom": 0, "band_gap_eV": 2.48, "magnetic_order_without_4f_moments": "none"}, "run_times": {"this_property": ["Our DFT code, HSE06 single point (8 atoms, 72 k-points): 26 s on 16 vCPUs (AMD EPYC)."]}}